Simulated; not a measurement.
{"formula": "TlAgCu2Br4", "space_group": "I222", "property": "electric field gradients and quadrupole couplings", "method": {"name": "r²SCAN+rVV10", "program": "dft", "known_error": "In our tests on 74 crystals, 83 quadrupole couplings of various elements lay typically 10% from the measured ones, and within 25% four times in five, though small ones can be far off."}, "notes": ["The gradients are for atoms at rest. Vzz is the tensor's principal value of largest size. A coupling is the size of eQVzz/h, for the isotope's tabulated quadrupole moment Q (Stone, IAEA, INDC(NDS)-0833, 2021).", "Spin–orbit coupling is left out, which can move the gradients at and beside Tl. In our tests it moved some heavy elements' by next to nothing, and Bi's in Bi₂Se₃ by over half.", "We haven't compared a gradient at Tl with measurement, so the known error doesn't cover it.", "The remaining notes are on the crystal's structure and ground state.", "r²SCAN binds monovalent Cu in halides too weakly against divalent Cu and the metal, by 0.3 to 0.5 eV for each Cu atom in our tests against measurement. So it makes the real CuCl, CuBr and CuI unstable, and halides with less Cu too stable.", "r²SCAN+rVV10 puts Cu's and Ag's filled d levels too high, so such a compound's gap is typically 1 to 2 eV too narrow, and can close.", "With spin–orbit coupling a gap in r²SCAN+rVV10 is usually too narrow, so it needn't be nearer the real one than the gap without."], "caution": "Some of these results are doubtful; see the notes after them.", "structure": {"cell": {"a": 7.019, "b": 7.849, "c": 7.921}, "sites": [["Tl", "2a", 0, 0, 0], ["Ag", "2c", 0, 0, 0.5], ["Cu", "4j", 0, 0.5, 0.1603], ["Br", "8k", 0.248, 0.3155, 0.8147]], "relaxed_in": "r²SCAN+rVV10", "starting_structure": "a calculated one from the Alexandria database"}, "values": {"sites": {"Tl": {"Vzz_1e21_V_per_m2": 2.79, "asymmetry": 0.18}, "Ag": {"Vzz_1e21_V_per_m2": -2.91, "asymmetry": 0.19}, "Cu": {"Vzz_1e21_V_per_m2": -6.97, "asymmetry": 0.21, "Vzz_axis": "towards a neighbouring Br", "isotope": "63Cu", "quadrupole_coupling_size_MHz": 37.1, "highest_NQR_line_MHz": 18.7}, "Br": {"Vzz_1e21_V_per_m2": 14.8, "asymmetry": 0.84, "isotope": "79Br", "quadrupole_coupling_size_MHz": 111, "highest_NQR_line_MHz": 61.5}}}, "ground_state": {"method": "r²SCAN+rVV10", "program": "dft", "energy_above_hull_meV_per_atom": 57, "magnetic_order": "none"}, "notes_on_the_results": {"notes": ["By Löwdin's projections, Cu's d orbitals hold 9.83 electrons, and dxy + dx²−y² − (dxz + dyz)/2 − dz² is +0.13, with z along the axis of Vzz. These counts move charge from anions to cations, so they compare only between sites with like neighbours, and to about 0.03 electron. A positive imbalance makes Vzz more positive, but uneven p orbitals, which aren't counted, often outweigh it.", "Where the asymmetry is near 1, Vzz's sign and axis say little."]}, "run_times": {"this_property": ["r²SCAN+rVV10 single point with electric field gradients (8 atoms, 192 k-points): 32 s on 4 vCPUs (Intel Xeon).", "r²SCAN+rVV10 single point (8 atoms, 192 k-points): 40 s on 4 vCPUs (Intel Xeon).", "Together these used 4.8 vCPU-minutes."]}}